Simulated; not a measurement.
{"material": "amorphous C₆₄H₃₆ at 2.759 g/cm³", "family": "covalent amorphous films", "design": {"base": "C", "second": "H", "second_percent": 36, "third": null, "third_percent": 0, "fourth": null, "fourth_percent": 0, "packing": 105}, "nominal_atomic_percent": {"C": 64.0, "H": 36.0}, "method": "Learned potentials (NEPs) cooled 6 melts of about 133 atoms (starting temperature 4000 K) at 8.8 to 35 K/ps, at the design's density. Of several coolings of each, the amorphous one of lowest energy was annealed by the learned potential PET-MAD. The amorphous ones were 6 from NEP89. r²SCAN+rVV10 then relaxed each glass's atoms at 0 K. Springs hindered gas molecules from forming while it was hot, and where there is Si they also hinder any O from bonding to C or H. The density is an input. So fast a quench leaves far more dangling bonds than a real film has, and the composition may really crystallise or unmix. VASP then calculated the cells in r²SCAN+rVV10 at one k-point, without spin. A cell counts as relaxed if no force is over 0.15 eV/Å. A learned potential proposes how the ions follow a strain or a field, and directions in which it slides are pinned. That can leave one cell's modulus a fifth too high. The moduli are Voigt's averages, an upper bound. Neighbours are counted within 0.4 Å of the sum of their covalent radii but not across four-membered rings, and their means are over the atoms other than hydrogen. The mean bond length averages each kind of bond's median, and leaves out bonds to hydrogen. The formation energy is from the elements' crystals and molecules, whose runs had their own cutoff and k-meshes, with no correction. The electrons' responses are plain r²SCAN's. The spectrum is of independent electrons on a finer mesh, with the empty bands raised by HSE06's shift. The index is at 633 nm, from ε∞ in a finite field, with that spectrum's dispersion. A defect's absorption can pull a cell's index below √ε∞.", "check_against_measurements": {"summary": "Against measurements on deposited films, at their measured densities, this method's mean error, and its root-mean-square error in a change, were: Young's modulus 15% high and 31% (9 cases, and 4 with no value); index 31% high and 76% (10 cases, and 7 with no value); dielectric constant κ 4% low and 23% (13 cases, and 1 with no value). Over amorphous materials of all sorts, they were 1% high and 2% for 50 bond lengths, and 1% high and 13% for 53 coordination numbers. The index did no better than predicting no change. No formation energy or thermal conductivity was compared.", "properties": {"Young's modulus": {"bar": "missed, with an error in a change of 31%, against a bar of 22% and 143% for predicting no change", "least_change_taken_as_resolved": "37%"}, "dielectric constant κ": {"bar": "missed, with an error in a change of 23%, against a bar of 15% and 40% for predicting no change", "least_change_taken_as_resolved": "27%"}, "mean bond length": {"bar": "missed, with an error in a change of 2.7% among films, against a bar of 2% and 22% for predicting no change", "least_change_taken_as_resolved": "4%"}, "mean coordination number": {"bar": "missed, with an error in a change of 13% (15% among films), against a bar of 10% and 69% for predicting no change", "least_change_taken_as_resolved": "17%"}}, "failed": {"refractive index": "an error in a change of 76%, against a bar of 3.5% and 18% for predicting no change"}}, "density_g_per_cm3": {"mean": 2.759, "standard_error": 0.0, "cells": 5}, "youngs_modulus_gpa": {"mean": 537.459, "standard_error": 20.153, "cells": 4}, "mean_coordination": {"mean": 3.812, "standard_error": 0.018, "cells": 5}, "mean_bond_length_angstrom": {"mean": 1.497, "standard_error": 0.003, "cells": 5}, "formation_energy_ev_per_atom": {"mean": 0.34, "standard_error": 0.01, "cells": 5}, "pressure_gpa": {"mean": 39.368, "standard_error": 1.821, "cells": 5}, "reuss_lower_bound_on_youngs_modulus_gpa": 517.818, "neighbours": {"C": {"C": {"number": 3.244, "median_distance_angstrom": 1.497}, "H": {"number": 0.568, "median_distance_angstrom": 1.073}}, "H": {"C": {"number": 1.008, "median_distance_angstrom": 1.073}}}, "notes_on_the_results": {"remarks": ["Cell 1 gave no elastic constants. The learned potential, which proposes the ions' moves, kept sliding into other minima.", "Cell 1 gave no response to a field. Its ε∞ was very uneven or far too large, as a level in the gap can make it, and is left out.", "Cell 2 gave no response to a field. Its ε∞ was very uneven or far too large, as a level in the gap can make it, and is left out.", "Cell 3 gave no response to a field. Its gap in r²SCAN is under 0.25 eV, which is too narrow for a finite field.", "Cell 4 gave no response to a field. Its gap in r²SCAN is under 0.25 eV, which is too narrow for a finite field.", "Cell 5 gave no relaxation. The relaxation stalled.", "HSE06's highest filled and lowest empty levels at Γ, which may be a defect's, lie 1.29, 1.89, 0.63, 0.72 eV apart in the cells. It puts the six levels on each side of the gap 0.85 eV further apart, on average, than r²SCAN does."]}, "run_times": ["melt and quenches on learned NEPs in LAMMPS, and an anneal on PET-MAD-S 1.6, 6 runs (133 to 134 atoms): 10,232 to 16,653 s each on 4 vCPUs (AMD EPYC).", "r²SCAN+rVV10 relaxation in VASP, 6 runs (133 to 134 atoms): 186 to 2,635 s each on 16 vCPUs (AMD EPYC, Intel Xeon).", "r²SCAN response to a field in VASP, 2 runs (133 to 134 atoms): 786 to 960 s each on 16 vCPUs (AMD EPYC).", "r²SCAN+rVV10 force constants in VASP, 2 runs (133 to 134 atoms): 877 to 886 s each on 16 vCPUs (AMD EPYC).", "r²SCAN+rVV10 elastic constants in VASP, with no result: 566 s on 16 vCPUs (AMD EPYC).", "HSE06 levels in VASP, 4 runs (133 to 134 atoms): 57 to 83 s each on 16 vCPUs (AMD EPYC).", "r²SCAN optical spectrum in VASP, 4 runs (133 to 134 atoms): 210 to 299 s each on 16 vCPUs (AMD EPYC).", "r²SCAN+rVV10 elastic constants in VASP, 4 runs (133 to 134 atoms): 580 to 1,038 s each on 16 vCPUs (AMD EPYC).", "r²SCAN response to a field in VASP, with no result, 2 runs: 45 to 212 s each on 16 vCPUs (AMD EPYC)."]}